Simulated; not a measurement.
{"formula": "Ra2NiWO6", "space_group": "Fm-3m", "property": "band gap", "method": {"name": "HSE06, without phonons or spin–orbit coupling, but for the values that name the coupling", "program": "dft", "known_error": "In our tests on 44 magnetic insulators of 3d metals, HSE06 missed the measured gap, mostly an edge of absorption, by 0.7 eV on average, and was usually too wide."}, "notes": ["Whether the gap is direct is judged in the zone of the magnetic cell, which is twice as large as the crystal's primitive cell and folds its bands.", "Excitations within a partly filled d shell can absorb light far below this gap.", "That is with the moments along c, and is only an estimate, since a magnet's band edges may be other states in the two methods.", "The remaining notes are on the crystal's structure and ground state.", "Nearly all the compounds of Ra from which the hull is built are copies of like elements' compounds, so a missing competing phase is likelier than usual.", "r²SCAN+U can choose the wrong magnetic order, or give one to a crystal that really has none."], "values": {"band_gap_eV": 4.48, "gap_type": "indirect", "least_direct_gap_eV": 4.61, "band_gap_with_spin_orbit_eV": 4.32, "sizes_of_the_largest_moments_within_atomic_spheres_μB": {"Ni": 1.76}}, "structure": {"cell": {"a": 8.211}, "sites": [["Ra", "8c", 0.25, 0.25, 0.25], ["Ni", "4a", 0, 0, 0], ["W", "4b", 0.5, 0.5, 0.5], ["O", "24e", 0.2639, 0, 0]], "relaxed_in": "r²SCAN+U (U = 2.4 eV on Ni and 3 eV on W)", "starting_structure": "a guess, made by putting other elements into another crystal's structure, with its cell estimated from like compounds, by learned potentials and a fit to DFT's volumes"}, "ground_state": {"method": "r²SCAN+U", "program": "dft", "energy_above_hull_meV_per_atom": 2, "band_gap_eV": 3.61, "band_gap_with_spin_orbit_eV": 3.45, "magnetic_order": "antiferromagnetic"}, "notes_on_the_results": {"notes": ["The gap with spin–orbit coupling is HSE06's, less the 0.16 eV that the coupling takes from the gap in r²SCAN+U on this structure."]}, "run_times": {"this_property": ["HSE06 single point with band energies (20 atoms, 25 k-points, bands at 3 k-points, spin-polarised): 25 s on 32 vCPUs (Intel Xeon)."]}}